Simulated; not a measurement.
{"formula": "Ta3AuC2", "space_group": "P6_3/mmc", "property": "Bader charges", "method": {"name": "r²SCAN, with Bader's analysis of the density", "program": "our DFT code", "known_error": "In our tests on over 100 crystals, our DFT code's and VASP's mean charges of an element differed by 0.01 e in the median, and by about 0.3 e at most, in perchlorates, where our DFT code's match a calculation with all the electrons."}, "notes": ["Sites are numbered by element in the order of the structure's list, and are given only where an element's atoms differ by 0.05 e or more.", "A Bader charge is not an oxidation state: in a salt it's usually smaller, and in an alloy it also counts how the atoms share the space.", "Our own script averages the atoms' charges, and gives any maximum of the density on a bond between two like atoms of a non-metal or metalloid to those atoms.", "Electrons between the atoms, as in an electride, count as an atom's unless the density has a maximum there.", "The values leave out spin–orbit coupling."], "structure": {"cell": {"a": 3.191, "c": 18.537}, "sites": [["Ta", "2a", 0, 0, 0], ["Ta", "4f", "1/3", "2/3", 0.1302], ["Au", "2b", 0, 0, 0.25], ["C", "4f", "1/3", "2/3", 0.5718]], "relaxed_in": "r²SCAN", "starting_structure": "a calculated one from the Open Quantum Materials Database"}, "values": {"mean_charges_e": {"Ta": 1.73, "Au": -1.15, "C": -2.03}, "charges_of_unlike_sites_e": {"Ta1": 1.81, "Ta2": 1.7}, "mean_basin_volumes_Å3": {"Ta": 12.1, "Au": 22.6, "C": 11.4}}, "ground_state": {"method": "r²SCAN", "program": "our DFT code", "energy_above_hull_meV_per_atom": 54, "magnetic_order": "none"}, "run_times": {"this_property": ["Our DFT code, r²SCAN single point with Bader charges (12 atoms, 768 k-points): 32 s on 4 vCPUs (AMD EPYC)."]}}